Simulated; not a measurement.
{"material": "amorphous Hf₅₈La₂₈Si₈Ba₆ oxide", "nominal_atomic_percent": {"Ba": 2.14, "Hf": 20.71, "La": 10.0, "O": 64.29, "Si": 2.86}, "how_its_cells_were_made": "The learned potential PET-MAD-S 1.6 cooled 6 melts of about 100 atoms (starting temperature 4200 to 4400 K) at 92 to 97 K/ps, with its pressure corrected to DFT's, to 45% of their starting temperature, and then to 300 K in a few ps. VASP, in r²SCAN+rVV10 without spin, then relaxed each glass's atoms and volume at 0 K. Springs kept the hot anions from pairing. So fast a quench leaves more disorder than a real glass has, and the composition may really crystallise or unmix.", "cell": "Number 6 of 6. One cell's values scatter about the glass's.", "atoms_in_the_cell": {"Ba": 2, "Hf": 21, "La": 10, "O": 65, "Si": 3}, "structure": {"method": "A learned potential's quench, last relaxed in r²SCAN+rVV10 by our DFT code.", "cubic_cell_side_angstrom": 11.245, "positions_angstrom": {"Ba": [[5.22, 1.19, 5.52], [3.55, 2.17, 1.68]], "Hf": [[4.81, 3.08, 9.51], [9.12, 2.93, 5.2], [1.65, 8.34, 10.55], [9.01, 3.05, 10.42], [7.67, 7.86, 5.34], [6.53, 10.11, 2.05], [4.46, 6.77, 9.24], [7.69, 1.77, 2.71], [7.57, 0.58, 9.34], [4.29, 4.58, 6.58], [7.13, 8.58, 10.24], [5.48, 9.25, 7.35], [9.76, 5.97, 10.86], [2.04, 7.19, 7.0], [8.79, 7.62, 2.5], [1.23, 2.63, 5.74], [2.75, 5.33, 3.78], [6.4, 5.18, 4.11], [4.03, 7.55, 0.99], [4.51, 10.72, 10.05], [4.25, 8.35, 4.2]], "La": [[10.44, 6.07, 5.56], [0.81, 8.52, 3.36], [9.86, 10.46, 0.6], [11.2, 4.2, 2.35], [1.25, 1.03, 9.99], [2.23, 10.36, 6.42], [7.67, 5.36, 8.17], [10.33, 8.62, 8.41], [1.1, 4.54, 9.14], [9.11, 10.66, 4.83]], "O": [[8.7, 0.44, 7.62], [1.55, 8.49, 8.47], [2.56, 1.18, 5.67], [7.77, 8.64, 1.03], [9.54, 5.97, 1.62], [6.08, 10.25, 0.09], [3.72, 8.86, 10.33], [5.43, 3.69, 0.15], [2.25, 4.25, 2.23], [2.92, 2.97, 10.04], [7.59, 2.71, 9.06], [6.37, 10.14, 8.93], [3.11, 0.37, 11.06], [4.55, 4.29, 4.37], [5.34, 4.98, 8.86], [7.57, 3.53, 3.91], [4.54, 2.86, 7.42], [0.09, 11.04, 7.82], [5.84, 7.17, 4.89], [8.34, 11.13, 2.4], [5.58, 1.24, 9.73], [2.17, 8.32, 1.26], [9.83, 2.0, 3.09], [3.95, 7.93, 7.57], [3.09, 6.91, 5.23], [7.82, 1.25, 4.8], [0.83, 6.09, 3.66], [0.17, 6.96, 10.32], [0.69, 8.34, 5.96], [0.48, 9.96, 10.46], [2.63, 9.52, 4.2], [10.45, 1.59, 6.16], [9.74, 4.74, 9.21], [4.02, 10.67, 8.05], [7.36, 9.0, 3.59], [8.57, 1.1, 10.97], [3.91, 6.66, 2.78], [3.02, 6.48, 10.67], [7.3, 9.54, 6.34], [8.2, 6.24, 4.1], [3.07, 5.58, 7.95], [9.63, 8.28, 4.37], [10.35, 8.53, 1.75], [4.75, 9.8, 5.56], [6.28, 7.64, 8.51], [8.71, 9.95, 9.81], [11.07, 10.89, 3.43], [2.36, 4.26, 5.57], [1.15, 2.03, 3.51], [5.64, 7.24, 10.99], [8.69, 7.32, 9.82], [7.79, 3.1, 1.17], [1.17, 2.74, 7.71], [4.84, 9.01, 2.31], [10.32, 1.89, 9.1], [8.88, 4.3, 6.46], [6.21, 4.99, 6.21], [8.83, 7.22, 6.9], [6.42, 5.3, 2.04], [0.24, 1.1, 1.17], [10.86, 3.83, 4.78], [5.9, 0.82, 2.62], [10.71, 4.0, 0.07], [0.47, 6.05, 7.47], [7.79, 4.93, 10.85]], "Si": [[6.77, 4.36, 0.77], [10.23, 1.0, 7.72], [0.03, 1.14, 2.8]]}}, "density": {"method": "The volume that VASP's r²SCAN+rVV10 gave after the learned potential's quench.", "known_error": "It was 4% from the measured density (root mean square) in 45 oxide glasses and dense films.", "g_per_cm3": 7.63}, "thermal_conductivity": {"method": "Calculated by the harmonic theory of Allen and Feldman, in r²SCAN+rVV10 without spin, by our plane-wave PAW DFT code. That relaxed the cell's atoms again at its volume, to 0.003 eV/Å, and found its force constants by perturbation theory, at 500 eV and Γ. They were interpolated to 4×4×4 wavevectors, with the long-ranged forces of the Born charges. A mode's diffusivity sums its couplings to the others by the heat flux, and we gave that sum's delta function a Gaussian's standard deviation of 1 meV, which is four spacings of the lower half of the modes. The modes have Bose–Einstein statistics, and the structure is frozen at every temperature. Anharmonicity, the long free paths of sound waves, any electrons' heat and a film's interfaces are left out.", "known_error": "It usually reads low, and it failed its check on films. For about 55 bulk oxide glasses at room temperature, it gave a median 0.8 of the measured value, and 0.65 to 1.1 for eight in ten. About a quarter of those were measured as diffusivities, which we multiplied by our own heat capacities. For 19 oxide and nitride films the median was 0.8 too, but that range was 0.5 to 1.6, and it predicted the changes between one laboratory's films no better than assuming none. In–Zn and In–Ga–Zn oxides read 0.45 to 0.75, and no oxide of Hf or Zr could be checked. Other temperatures are nearly unchecked, and the cold values can be much lower still, as Si₃N₄'s was at 100 K.", "at_300_k_w_per_m_k": 0.704, "along_x_y_and_z_at_300_k_w_per_m_k": [0.698, 0.716, 0.699], "by_temperature_w_per_m_k": {"100 K": 0.379, "150 K": 0.504, "200 K": 0.595, "250 K": 0.659, "300 K": 0.704, "400 K": 0.76, "500 K": 0.791, "600 K": 0.809}}, "dielectric_response": {"method": "Perturbation theory in r²SCAN+rVV10 by our DFT code, on a shifted 2×2×2 mesh, with the ions' part from the harmonic modes at Γ. One soft mode can dominate that part in a cell.", "known_error": "These weren't themselves checked against measurements. In 356 oxide cells both constants were a median 2% above those of a method in VASP, whose static constant erred by about 25% against measured oxides. That one was 1.6 to 1.8 times too high for five of nine films with much La or Zr, and only 0.4 to 0.6 of the four highest measured constants, those of Nb₂O₅, SrTa₂O₆, LaLuO₃ and a bismuth borate.", "electronic_dielectric_constant": 4.03, "static_dielectric_constant": 21.3, "mean_born_charges_e": {"Ba": 2.87, "Hf": 4.78, "La": 4.2, "O": -2.44, "Si": 3.38}}, "run_times": ["r²SCAN+rVV10 relaxation, perturbation theory with a field and Allen–Feldman sums in our DFT code (101 atoms): 953 s on 16 vCPUs (AMD EPYC)."]}